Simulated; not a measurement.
{"material": "ZrO2 with Ca on 6.25% of the cation sites and Ta on 12.5% of the cation sites, stress-free", "series": ["Fluorite oxides with 2 Ca on cation sites and 4 Ta on cation sites, in a cell of 32 formula units, stress-free: the host changes", "ZrO2 with 2 X on cation sites and 4 Ta on cation sites, in a cell of 32 formula units, stress-free: the element X changes", "ZrO2 with n Ca on cation sites and 2n Ta on cation sites, in a cell of 32 formula units, stress-free: the number n changes"], "method": "Plane-wave PAW DFT in our DFT code, with static nuclei, in a neutral periodic cell of 32 formula units, Zr26Ta4Ca2O64. Structures were searched with the learned potential PET-MAD, which also proposed the steps, and relaxed on r²SCAN+rVV10's forces at the k-point (¼, ¼, ¼). Values in r²SCAN, PBEsol and LDA are each relaxed again in that functional, on its own lattice, and HSE06's are single points on the r²SCAN+rVV10 structures. Energies, gaps and charges are taken on four k-points that include Γ, after a search for lower electronic states, which also tries spin in the main method, and in the others if the gap is narrow. A gap is between the last filled and the first empty level there, a defect's included. The smooth cutoff is centred at 570 eV, or 510 eV in HSE06. The cell's edges are free and its angles held. The polar phase's long axis is a, its polar and spacer layers alternate along b, and its polar axis is c. Space groups are those of the pure oxides. The starting state was tested for a plateau by relaxing its atoms further, towards 0.001 eV/Å, and then its cell if they moved, and any fall of over 0.5 meV per formula unit was kept. The reversed states and any minimum on a route weren't tested so. The cations are in one fixed quasi-random arrangement. Coordinations are Hoppe's effective ones, with their weighted bond lengths. The dopants' and vacancies' sites aren't searched again in the reversed state, so it can differ in energy. Uniform reversal is a climbing elastic band on which the rows of anions along c are held in step, as is the ions' net shift along a and b. The atoms are otherwise free. A barrier is its top over the starting state. That top wasn't tested for a second unstable direction, so a lower way may lie beside it. The polarisation is half the charge that a reversal moves along c, by Berry phases. Those phases, and the images' and the reversed state's energies, are at (¼, ¼, ¼). The steepest slope is the field along c at which the band's own path would run downhill throughout. Nothing is relaxed in a field, so it only estimates the intrinsic coercive field. Real films switch by nuclei and moving walls, at lower fields. The free path holds no atoms, and its barrier depends on the cell's size. It was searched with PET-MAD, on which its way between the saddles rests. The other methods have only the saddle that is highest in the main one.", "known_errors": ["The checks against measurements give mean differences, for r²SCAN+rVV10 unless another method is named. Our marks were set beforehand. A value's is in brackets, and changes between compositions or stresses have to be within 50% of their size, with 80% going the right way.", "The polarisation by the tetragonal route, against spontaneous ones inferred from Y-doped HfO2 films: 12% off on 3 values (mark 20%). This met our marks.", "That polarisation, against √3 times the remanent one of (111) HfO2 films with Ce, Y or Zr: 2.1 times as large on 5 values (mark 20%); the changes are 46% off; 2 of 2 go the right way. This missed our marks. A remanent value counts only the part of a film that is polar and switches.", "The steepest slope of a uniform reversal's energy against its polarisation, on the route where it's least, against the coercive fields along c of (111) HfO2 films with Ce, Y or Zr: 7.7 times as large on 5 values (mark 50%). This missed our marks. Films switch by nuclei and moving walls.", "Barriers have no measured values. Other dopants weren't checked, nor the effects of vacancies or strain.", "VASP's r²SCAN+rVV10 differs by 4% on 22 barriers (of 74 meV per formula unit on average).", "In undoped crystals, on 24 barriers (of 106 meV per formula unit on average), the differences from the RPA are 5% for r²SCAN+rVV10, 7% for r²SCAN, 5% for PBEsol, 9% for LDA and 12% for HSE06.", "The free path is searched twice, the second time harder, and the lower sound one is kept. ", "Our DFT code warns that the Berry phases' mesh is coarse, but 2×2×4 k-points changed 15 polarisations by 0.3% at most.", "Another quasi-random arrangement of the dopants changed 48 uniform barriers by 11% on average, and 37 meV per formula unit at most."], "doubts": ["Some of these results are doubtful; see the notes after them."], "starting_state": {"r²SCAN+rVV10": {"a_b_c_A": [5.265, 5.051, 5.094], "volume_per_cation_site_A3": 33.87, "by_element": {"Ta": {"coordination": 6.4, "bond_A": 2.04, "bader_charge_e": 3.03}, "Zr": {"coordination": 6.6, "bond_A": 2.142, "bader_charge_e": 2.69}, "Ca": {"coordination": 6.8, "bond_A": 2.301, "bader_charge_e": 1.58}, "O": {"coordination": 3.3, "bond_A": 2.13, "bader_charge_e": -1.33}}, "mean_anion_shifts_from_fluorite_A": {"tetragonal_along_a": 0.352, "polar_along_c": 0.267, "antipolar_along_c": 0.264}}, "gap_eV": {"r²SCAN+rVV10": 4.06, "HSE06": 5.17}}, "uniform_reversal": {"by the tetragonal structure": {"motion": "The threefold oxygens go back through their fluorite sites, and the same layers end polar.", "barrier_meV_per_formula_unit": {"r²SCAN+rVV10": 33.9, "r²SCAN": 33.1, "PBEsol": 34.9, "LDA": 34.7, "HSE06": 32.0}, "HSE06_along_the_band": {"about": "The r²SCAN+rVV10 top is image 8, where the start is 0. HSE06 was run on each inner image whose r²SCAN+rVV10 energy over the start is positive and exceeds 80% of HSE06's at that top, and its highest counts as its top. Its own path wasn't relaxed.", "energy_by_image_meV_per_formula_unit": {"3": 27.2, "4": 32.0, "5": 29.4, "7": 30.8, "8": 30.8, "9": 22.5}}, "polarisation_uC_per_cm2": {"r²SCAN+rVV10": 51.5, "r²SCAN": 49.2, "PBEsol": 52.3, "LDA": 54.6}, "steepest_slope_as_a_field_there_and_back_MV_per_cm": {"r²SCAN+rVV10": [9.8, 10.1], "r²SCAN": [8.9, 8.2], "PBEsol": [9.7, 10.5], "LDA": [10.1, 11.8]}, "reversed_state's_energy_meV_per_formula_unit": {"r²SCAN+rVV10": -12.5, "r²SCAN": -12.1, "PBEsol": -11.1, "LDA": -10.7}, "r²SCAN+rVV10": {"tetragonal_minimum": "yes", "anions'_mean_travel_against_the_cations_A": 0.554, "effective_charge_of_an_anion_over_that_travel_e": -1.96, "images": {"charge_switched_uC_per_cm2": [0.0, 6.6, 13.1, 19.6, 25.3, 34.6, 43.8, 55.0, 66.0, 77.0, 86.2, 94.6, 103.0], "energy_meV_per_formula_unit": [0.0, 6.2, 19.2, 30.1, 32.9, 26.6, 20.7, 28.6, 34.0, 29.0, 12.3, -4.7, -12.5], "largest_force_left_eV_per_A": 0.05}}, "top": {"r²SCAN+rVV10": {"a_b_c_A": [5.27, 5.077, 5.097], "volume_per_cation_site_A3": 34.09, "by_element": {"Ta": {"coordination": 5.6, "bond_A": 1.998, "bader_charge_e": 3.03}, "Zr": {"coordination": 6.2, "bond_A": 2.133, "bader_charge_e": 2.69}, "Ca": {"coordination": 7.3, "bond_A": 2.333, "bader_charge_e": 1.59}, "O": {"coordination": 3.0, "bond_A": 2.116, "bader_charge_e": -1.33}}, "mean_anion_shifts_from_fluorite_A": {"tetragonal_along_a": 0.316, "polar_along_c": -0.081, "antipolar_along_c": -0.108}}, "gap_eV": {"r²SCAN+rVV10": 4.25, "HSE06": 5.39}}}, "with the layers changing roles": {"motion": "The spacer layers turn polar as the polar ones turn into spacers. Halfway is the Pbcn structure, or the tetragonal one where the antipolar shift vanishes.", "barrier_meV_per_formula_unit": {"r²SCAN+rVV10": 75.8, "r²SCAN": 50.0, "HSE06": 38.1}, "HSE06_along_the_band": {"about": "The r²SCAN+rVV10 top is image 6, where the start is 0. HSE06 was run on each inner image whose r²SCAN+rVV10 energy over the start is positive and exceeds 80% of HSE06's at that top, and its highest counts as its top. Its own path wasn't relaxed.", "energy_by_image_meV_per_formula_unit": {"2": 21.3, "3": 33.0, "4": 38.1, "5": 35.2, "6": 29.9, "7": 33.0, "8": 34.9, "9": 31.7, "10": 21.9}}, "another_way": "In r²SCAN+rVV10 this band keeps an antipolar shift halfway, as the Pbcn structure does. A second band to the same state, begun by the tetragonal structure, has a barrier of 41.5 meV per formula unit. So this route's other values aren't for the lowest way to that state.", "polarisation_uC_per_cm2": {"r²SCAN+rVV10": 51.7, "r²SCAN": 49.5, "PBEsol": 52.3, "LDA": 54.5}, "steepest_slope_as_a_field_there_and_back_MV_per_cm": {"r²SCAN+rVV10": [8.2, 10.0], "r²SCAN": [6.7, 7.6]}, "reversed_state's_energy_meV_per_formula_unit": {"r²SCAN+rVV10": 4.3, "r²SCAN": 4.7, "PBEsol": 3.8, "LDA": 4.4}, "no_field": "In PBEsol and LDA the band takes another way, or is too irregular for one.", "antipolar_shift_near_halfway_A": {"r²SCAN+rVV10": 0.28, "r²SCAN": 0.27, "PBEsol": 0.04, "LDA": 0.01}, "r²SCAN+rVV10": {"anions'_mean_travel_against_the_cations_A": 0.552, "effective_charge_of_an_anion_over_that_travel_e": -1.98, "images": {"charge_switched_uC_per_cm2": [0.0, 10.5, 23.3, 36.7, 46.8, 52.5, 55.2, 59.6, 65.4, 73.2, 83.0, 93.4, 103.4], "energy_meV_per_formula_unit": [0.0, 10.7, 32.8, 51.4, 66.6, 73.9, 75.9, 73.4, 67.5, 55.0, 35.7, 14.8, 4.3], "largest_force_left_eV_per_A": 0.07}}, "top": {"r²SCAN+rVV10": {"a_b_c_A": [5.558, 5.031, 5.157], "volume_per_cation_site_A3": 36.05, "by_element": {"Ta": {"coordination": 5.6, "bond_A": 1.985, "bader_charge_e": 3.04}, "Zr": {"coordination": 5.7, "bond_A": 2.096, "bader_charge_e": 2.69}, "Ca": {"coordination": 6.0, "bond_A": 2.289, "bader_charge_e": 1.59}, "O": {"coordination": 2.8, "bond_A": 2.081, "bader_charge_e": -1.33}}, "mean_anion_shifts_from_fluorite_A": {"tetragonal_along_a": 0.486, "polar_along_c": -0.028, "antipolar_along_c": 0.303}}, "gap_eV": {"r²SCAN+rVV10": 4.32, "HSE06": 5.44}}}, "across the cation planes": {"motion": "The threefold oxygens go on through a plane of cations, by the Pbcm structure. That moves charge the opposite way to the other two routes.", "barrier_meV_per_formula_unit": {"r²SCAN+rVV10": 129.5, "r²SCAN": 140.9, "PBEsol": 130.8, "LDA": 128.7, "HSE06": 159.1}, "polarisation_uC_per_cm2": {"r²SCAN+rVV10": 68.9, "r²SCAN": 70.4, "PBEsol": 68.7, "LDA": 68.5}, "steepest_slope_as_a_field_there_and_back_MV_per_cm": {"r²SCAN+rVV10": [14.3, 17.0], "r²SCAN": [15.2, 18.6], "PBEsol": [15.2, 18.5], "LDA": [15.8, 17.9]}, "reversed_state's_energy_meV_per_formula_unit": {"r²SCAN+rVV10": 3.1, "r²SCAN": 3.5, "PBEsol": 3.1, "LDA": 3.8}, "r²SCAN+rVV10": {"anions'_mean_travel_against_the_cations_A": 0.72, "effective_charge_of_an_anion_over_that_travel_e": -2.02, "images": {"charge_switched_uC_per_cm2": [0.0, 7.8, 17.9, 31.8, 49.5, 70.6, 89.4, 105.7, 119.9, 130.1, 137.9], "energy_meV_per_formula_unit": [0.0, 5.9, 27.3, 68.6, 111.0, 129.4, 119.2, 87.4, 38.0, 10.6, 3.1], "largest_force_left_eV_per_A": 0.04}}, "top": {"r²SCAN+rVV10": {"a_b_c_A": [5.299, 4.971, 5.036], "volume_per_cation_site_A3": 33.16, "by_element": {"Ta": {"coordination": 6.0, "bond_A": 2.014, "bader_charge_e": 3.01}, "Zr": {"coordination": 6.2, "bond_A": 2.132, "bader_charge_e": 2.67}, "Ca": {"coordination": 6.3, "bond_A": 2.313, "bader_charge_e": 1.58}, "O": {"coordination": 3.0, "bond_A": 2.107, "bader_charge_e": -1.32}}, "mean_anion_shifts_from_fluorite_A": {"tetragonal_along_a": 0.37, "polar_along_c": 0.636, "antipolar_along_c": 0.638}}, "gap_eV": {"r²SCAN+rVV10": 3.75, "HSE06": 4.78}}}}, "easiest_uniform_route": {"r²SCAN+rVV10": "by the tetragonal structure", "r²SCAN": "by the tetragonal structure", "HSE06": "by the tetragonal structure", "note": "r²SCAN+rVV10 counts the second band with the layers changing roles. The other methods have only the first bands."}, "lowest_free_path_found": {"search": "PET-MAD relaxed 14 paths, towards 3 reversed states. The one that was kept, by its r²SCAN+rVV10 top, began as the route by the tetragonal structure, taken as a moving front. It has 2 high summits in PET-MAD, of which r²SCAN+rVV10 refined 1. No path began from the second, lower band with the layers changing roles, which might have led to a lower one.", "barrier_meV_per_formula_unit": {"r²SCAN+rVV10": 23.5, "r²SCAN": 24.4, "PBEsol": 24.2, "HSE06": 24.9}, "r²SCAN+rVV10": {"barrier_eV_per_cell": 0.75, "barrier_over_the_lowest_uniform_one": 0.69, "rows_of_oxygen_at_the_top": {"under a fifth of the way": 0, "on their way": 8, "over four fifths of the way": 0}}, "top": {"r²SCAN+rVV10": {"a_b_c_A": [5.228, 5.08, 5.095], "volume_per_cation_site_A3": 33.83, "by_element": {"Ta": {"coordination": 5.9, "bond_A": 2.009, "bader_charge_e": 3.03}, "Zr": {"coordination": 6.4, "bond_A": 2.141, "bader_charge_e": 2.69}, "Ca": {"coordination": 7.5, "bond_A": 2.338, "bader_charge_e": 1.59}, "O": {"coordination": 3.1, "bond_A": 2.126, "bader_charge_e": -1.33}}, "mean_anion_shifts_from_fluorite_A": {"tetragonal_along_a": 0.294, "polar_along_c": 0.1, "antipolar_along_c": 0.047}}, "gap_eV": {"r²SCAN+rVV10": 4.17, "HSE06": 5.29}}}, "changes": {"from": "ZrO2, stress-free", "the barrier to uniform reversal by the tetragonal structure, in meV per formula unit": {"r²SCAN+rVV10": -8.3, "r²SCAN": -7.7, "PBEsol": -6.6, "LDA": -4.3, "HSE06": -9.1, "methods_agree_on_the_sign": "yes"}, "the barrier to uniform reversal with the layers changing roles, in meV per formula unit": {"r²SCAN+rVV10": -33.3, "r²SCAN": -29.2, "HSE06": -21.4, "methods_agree_on_the_sign": "yes among these, but there is no value in PBEsol and LDA", "note": "The other case's record lists a doubt on this."}, "the barrier to uniform reversal across the cation planes, in meV per formula unit": {"r²SCAN+rVV10": 0.4, "r²SCAN": -1.5, "PBEsol": -4.0, "LDA": -2.0, "HSE06": -4.7, "methods_agree_on_the_sign": "too close to tell"}, "the barrier on the lowest free path found, in meV per formula unit": {"r²SCAN+rVV10": -18.7, "r²SCAN": -16.4, "PBEsol": -17.4, "HSE06": -16.0, "methods_agree_on_the_sign": "yes among these, but there is no value in LDA", "note": "The two paths differ in kind, as only one has its rows in step at its top."}, "the polarisation that reverses by the tetragonal structure, in μC/cm²": {"r²SCAN+rVV10": -2.2, "r²SCAN": -2.5, "PBEsol": -2.2, "LDA": -1.8, "methods_agree_on_the_sign": "yes"}, "the polarisation that reverses across the cation planes, in μC/cm²": {"r²SCAN+rVV10": 2.4, "r²SCAN": 2.6, "PBEsol": 2.5, "LDA": 2.4, "methods_agree_on_the_sign": "yes"}}, "r²SCAN+rVV10_structure_at_the_top_by_the_tetragonal_structure": {"cell_A": [[10.54, 0.0, 0.0], [0.0, 10.154, 0.0], [0.0, 0.0, 10.193]], "fractional_positions": {"Ta": "0.9909 0.0053 0.0226; 0.4736 0.4962 0.5195; 0.5204 0.7422 0.7824; 0.7566 0.4850 0.2622", "Zr": "0.9897 0.0014 0.5178; 0.0083 0.2505 0.2698; 0.0110 0.2459 0.7731; 0.9993 0.5087 0.0265; 0.9915 0.4976 0.5144; 0.9995 0.7517 0.2678; 0.0168 0.7446 0.7724; 0.2553 0.0089 0.2760; 0.2573 0.0036 0.7695; 0.2476 0.2418 0.0268; 0.2383 0.2559 0.5176; 0.2592 0.5055 0.7781; 0.2507 0.7460 0.0258; 0.2384 0.7593 0.5148; 0.4943 0.0036 0.0299; 0.4909 0.0074 0.5235; 0.5116 0.2462 0.7728; 0.4889 0.4975 0.0289; 0.4958 0.7438 0.2857; 0.7444 0.9999 0.2772; 0.7557 0.0033 0.7707; 0.7448 0.2448 0.0182; 0.7450 0.2475 0.5155; 0.7699 0.5056 0.7764; 0.7405 0.7426 0.0357; 0.7424 0.7450 0.5230", "Ca": "0.2493 0.5014 0.2669; 0.5041 0.2516 0.2659", "O": "0.1396 0.1216 0.1504; 0.0990 0.1191 0.3971; 0.1491 0.1266 0.6530; 0.0991 0.1064 0.9046; 0.0967 0.3653 0.1230; 0.1351 0.3632 0.3879; 0.0822 0.3700 0.6330; 0.1725 0.3468 0.8689; 0.1307 0.6366 0.1378; 0.0836 0.6324 0.3998; 0.1609 0.6308 0.6492; 0.1090 0.6061 0.8900; 0.0819 0.8793 0.1228; 0.1452 0.8705 0.3760; 0.0852 0.8734 0.6325; 0.1737 0.8540 0.8755; 0.3839 0.1164 0.1449; 0.3458 0.1263 0.4066; 0.3996 0.1349 0.6492; 0.3565 0.1270 0.8963; 0.3564 0.3740 0.1165; 0.3971 0.3855 0.3974; 0.3281 0.3997 0.6242; 0.4208 0.3940 0.8676; 0.3994 0.6305 0.1478; 0.3494 0.6349 0.4134; 0.4226 0.6254 0.6642; 0.3601 0.6342 0.8994; 0.3379 0.8760 0.1434; 0.3983 0.8848 0.3909; 0.3353 0.8864 0.6343; 0.4279 0.8755 0.8828; 0.6486 0.1138 0.1385; 0.6113 0.1115 0.4036; 0.6502 0.1285 0.6502; 0.6046 0.1144 0.8969; 0.6205 0.3825 0.1221; 0.6607 0.3782 0.3761; 0.5771 0.3736 0.6165; 0.6703 0.3568 0.8656; 0.6492 0.6218 0.1777; 0.5827 0.6231 0.4319; 0.6651 0.6421 0.6772; 0.6046 0.6220 0.9116; 0.5875 0.8587 0.1320; 0.6486 0.8587 0.3821; 0.5796 0.8660 0.6422; 0.6732 0.8530 0.8759; 0.8983 0.1280 0.1309; 0.8521 0.1338 0.3822; 0.8983 0.1379 0.6349; 0.8556 0.1341 0.8873; 0.8527 0.3768 0.1383; 0.8977 0.3845 0.3757; 0.8314 0.3924 0.6244; 0.9182 0.3892 0.8820; 0.8873 0.6227 0.1510; 0.8282 0.6170 0.3916; 0.9077 0.6333 0.6436; 0.8611 0.6391 0.9020; 0.8405 0.8852 0.1299; 0.8948 0.8792 0.3843; 0.8335 0.8901 0.6286; 0.9249 0.8968 0.8819"}}, "notes_on_the_results": {"doubts": ["A force of 0.06 eV/Å is left in the top of the route with the layers changing roles.", "In PBEsol the band with the layers changing roles settled on another way than in r²SCAN+rVV10, so its top (40.8 meV per formula unit) isn't counted as this route's barrier.", "In LDA the band with the layers changing roles settled on another way than in r²SCAN+rVV10, so its top (38.2 meV per formula unit) isn't counted as this route's barrier.", "In r²SCAN+rVV10 the band with the layers changing roles turns sharply at its highest image, which thus wasn't climbing when the band ended. So that barrier is only that image's height, and may be no saddle's.", "In LDA no saddle was found near the free path's top, so it has no value there."]}, "run_times": ["tighter r²SCAN+rVV10 relaxations of the phases in our DFT code, 12 runs (96 atoms): 55 to 126 s each on 8 vCPUs (AMD EPYC 9755).", "one route's r²SCAN+rVV10 relaxations and elastic bands in our DFT code, with starts and steps from PET-MAD, 4 runs (96 atoms): 612 to 1,446 s each on 8 vCPUs (AMD EPYC 9755).", "a search for paths with PET-MAD, and its r²SCAN+rVV10 saddles in our DFT code, 2 runs (96 atoms): 830 to 1,806 s each on 16 vCPUs (AMD EPYC 9755, Intel Xeon 6975P-C).", "r²SCAN+rVV10 single points in our DFT code, with a search for lower electronic states and Bader charges (96 atoms): 1,392 s on 8 vCPUs (AMD EPYC 9755).", "the phases, bands and saddle relaxed again in r²SCAN, in our DFT code, with steps from PET-MAD (96 atoms): 2,370 s on 8 vCPUs (AMD EPYC 9755).", "tighter r²SCAN relaxations of the phases in our DFT code (96 atoms): 260 s on 8 vCPUs (AMD EPYC 9755).", "r²SCAN single points in our DFT code, with a search for lower electronic states (96 atoms): 632 s on 8 vCPUs (AMD EPYC 9755).", "the phases, bands and saddle relaxed again in PBEsol, in our DFT code, with steps from PET-MAD (96 atoms): 2,354 s on 8 vCPUs (AMD EPYC 9755).", "tighter PBEsol relaxations of the phases in our DFT code (96 atoms): 193 s on 8 vCPUs (AMD EPYC 9755).", "PBEsol single points in our DFT code, with a search for lower electronic states (96 atoms): 219 s on 8 vCPUs (AMD EPYC 9755).", "the phases, bands and saddle relaxed again in LDA, in our DFT code, with steps from PET-MAD (96 atoms): 2,432 s on 8 vCPUs (AMD EPYC 9755).", "tighter LDA relaxations of the phases in our DFT code (96 atoms): 118 s on 8 vCPUs (AMD EPYC 9755).", "LDA single points in our DFT code, with a search for lower electronic states (96 atoms): 138 s on 8 vCPUs (AMD EPYC 9755).", "HSE06 single points in our DFT code, with a search for lower electronic states, 3 runs (96 atoms): 46 to 80 s each on one H100.", "r²SCAN+rVV10 single points in our DFT code, with a search for lower electronic states and Berry phases (96 atoms): 2,138 s on 8 vCPUs (AMD EPYC 9755).", "r²SCAN single points in our DFT code, with a search for lower electronic states and Berry phases (96 atoms): 1,904 s on 8 vCPUs (AMD EPYC 9755).", "PBEsol single points in our DFT code, with a search for lower electronic states and Berry phases (96 atoms): 534 s on 8 vCPUs (AMD EPYC 9755).", "LDA single points in our DFT code, with a search for lower electronic states and Berry phases (96 atoms): 592 s on 8 vCPUs (AMD EPYC 9755).", "r²SCAN+rVV10 single points in our DFT code, with a search for lower electronic states, 3 runs (96 atoms): 211 to 258 s each on 8 vCPUs (AMD EPYC 9755)."]}